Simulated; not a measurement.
{"material": "amorphous SiO₂/largely crystalline HfO₂ with an oxide layer of 50% Li and 50% Sc", "family": "dipole layers between amorphous silica and largely crystalline hafnia", "design": {"dopant": "Sc", "codopant": "Li", "share": 50}, "added_cations_1e14_per_cm2": {"Li": 3.63, "Sc": 3.63}, "method": "Learned potentials made this structure. NEP89 quenched the two films, and PET-MAD relaxed them, and then, with every mass set to 25 u, melted the middle of the stack at 5000 K, held it at 3200 K for 4.5 ps, cooled it to 1400 K in 9 ps and then to 100 K, and relaxed it. r²SCAN at 500 eV (PAW, Γ point, dipole correction) then relaxed it for up to 12 steps, towards 0.12 eV/Å. Atoms tagged 0 stayed where the potentials put them, and those tagged 2 moved as one body. The undoped stacks' and crystalline oxides' values were calculated beforehand in the DFT code, with the same PAW files. A threshold shift is the vacuum step of a blank, which is the same stack with a layer of HfO₂, less this stack's.", "check_against_measurements": "This method missed its check: for six elements, differences between mean shifts were 0.32 V off, where 0.25 was allowed and predicting no change gives 0.44. That supports a large change's direction, and not its size. The other quantities are unchecked. No measured shift was compared for Li. Measured with Sc alone, in other stacks: −0.05 V for a whole film of its oxide, with fixed charge taken out (Adachi et al., ECS Transactions 11(4), 157, 2007).", "limits": "There is no silicon channel, gate metal or fixed charge, and the layer was put at the interface by hand. The potentials have no explicit long-range electrostatics. PET-MAD's energies favour large dipoles more than r²SCAN's do, so it probably exaggerates differences between layers. The slab's free faces can set its gap. The melt's height is fixed by an assumed volume for each oxide, which the added thickness mostly repeats.", "note": "This is one small glass. Its step scatters from glass to glass by 0.6 to 1.2 V, depending on the layer, so only the mean of many is a prediction. A state's shares are as the DFT code divides it among the atoms, and another division would give other shares.", "zero_of_the_shifts": "The blank only adds HfO₂ to HfO₂, which should shift nothing, yet its vacuum step lies 0.26 ± 0.05 V from that of the stack with no layer, for an unknown cause. So the zero of these shifts is unsure by about that much, and those from the blank were mostly more negative than the measured ones.", "threshold_shift_of_all_cells_V": {"mean": -0.654, "standard_error": 0.082, "cells": 128, "mean_from_the_stack_with_no_layer": -0.389}, "r2SCAN": {"vacuum_step_hafnia_less_silica_eV": -0.345, "slab_gap_eV": 4.265, "highest_filled_state_shares": {"O": 0.96, "Si": 0.0, "Hf": 0.04, "Li": 0.0, "Sc": 0.0}, "lowest_empty_state_shares": {"O": 0.5, "Si": 0.03, "Hf": 0.41, "Li": 0.03, "Sc": 0.03}, "threshold_shift_V": -0.623, "largest_force_left_eV_per_angstrom": 0.101, "dopants": {"Li": {"effective_coordination_number": 2.85, "oxygen_bond_angstrom": 1.991, "share_of_its_oxygens_on_Si": 0.79, "share_of_its_oxygens_on_Hf": 0.29}, "Sc": {"effective_coordination_number": 4.32, "oxygen_bond_angstrom": 2.006, "share_of_its_oxygens_on_Si": 0.72, "share_of_its_oxygens_on_Hf": 0.5}}, "Si_O_Si_bridges": 39, "oxygens_on_one_Si": 18, "O_O_bonds": 0}, "structure_from_the_learned_potentials": {"cell_angstrom": [10.5, 10.5, 28.0], "elements": "O O O Si O O Si O O Si Si Si O O Si Si O Si O Si O Si Si Si O O Si O Si O O O Si Si O O Si O O Si O O Si O O O O O O O O O O Si O Si Si O O Si O O O O O O O O Si O O O O Hf Hf O O O O O O O O Hf Hf O O Hf O O O Hf O O O O Hf Hf O O O O Hf O Hf O O O Hf O Hf Hf O O O O O Hf Hf Hf O O O Hf Hf O O Hf O Hf O O O Hf O Hf O O O O Hf O Hf O Li O O O Li O Sc Sc Sc Li O Sc O O Li O", "tags": "0110111100111100010000100000110111010111101111010000110011100111100010102121122122212112121111111122221112222122121112211221221112222211211222111111111111111111", "positions_angstrom": [[9.99, 1.163, 5.305], [7.354, 0.871, 11.128], [8.136, 5.659, 14.121], [6.334, 0.602, 7.095], [9.892, 7.95, 9.236], [1.182, 4.435, 14.273], [0.115, 3.6, 13.395], [1.012, 8.763, 11.032], [8.33, 4.993, 7.798], [7.31, 4.896, 9.062], [0.053, 1.517, 9.138], [4.648, 8.687, 9.97], [7.779, 8.945, 10.331], [0.071, 2.799, 10.11], [10.016, 8.405, 7.686], [2.273, 7.023, 6.915], [2.165, 5.665, 6.017], [8.501, 7.506, 10.032], [5.89, 4.426, 8.381], [10.462, 2.546, 6.094], [2.137, 4.033, 8.086], [7.879, 7.685, 5.872], [5.395, 3.478, 12.763], [8.198, 4.75, 6.181], [9.816, 9.944, 7.185], [5.176, 10.099, 6.543], [4.969, 8.501, 6.765], [7.59, 0.715, 6.076], [1.085, 0.876, 13.057], [9.052, 6.855, 11.382], [8.616, 7.689, 7.309], [6.014, 4.691, 11.899], [9.965, 4.205, 10.519], [7.565, 7.073, 14.671], [2.608, 6.528, 8.44], [7.313, 6.475, 9.537], [9.007, 10.452, 5.86], [3.174, 4.838, 10.379], [6.092, 3.26, 14.244], [7.842, 0.012, 9.845], [5.219, 2.071, 11.939], [3.49, 7.952, 6.32], [5.662, 0.393, 15.11], [0.247, 7.41, 13.711], [9.265, 0.62, 9.493], [7.944, 8.324, 13.675], [8.546, 9.016, 5.108], [8.345, 4.197, 10.158], [6.987, 0.029, 8.46], [0.841, 7.789, 6.964], [8.214, 6.169, 5.338], [1.482, 3.083, 5.734], [4.863, 7.428, 10.933], [5.955, 0.644, 11.934], [6.249, 7.796, 6.027], [5.566, 3.624, 6.982], [2.145, 5.165, 9.238], [6.208, 0.264, 13.53], [1.299, 0.548, 9.479], [2.477, 4.132, 6.502], [10.492, 2.224, 7.677], [9.57, 3.021, 14.481], [5.343, 9.886, 11.06], [3.211, 9.405, 9.822], [4.372, 1.415, 15.192], [5.664, 2.043, 7.295], [4.088, 3.887, 6.354], [4.992, 8.235, 8.354], [1.914, 9.996, 10.585], [6.736, 4.058, 5.934], [0.583, 5.333, 9.942], [9.41, 3.754, 5.751], [3.569, 0.371, 20.878], [1.153, 4.765, 17.569], [2.156, 5.628, 21.363], [10.32, 10.376, 13.26], [2.057, 9.205, 19.278], [8.777, 2.129, 22.843], [8.779, 9.125, 22.844], [4.926, 9.61, 18.788], [1.041, 0.378, 21.078], [6.292, 3.88, 21.078], [0.719, 9.129, 22.89], [3.951, 3.736, 18.7], [10.073, 0.378, 22.47], [1.037, 6.397, 16.46], [2.387, 6.482, 12.55], [2.157, 9.128, 21.363], [7.941, 4.256, 16.831], [8.778, 5.63, 22.845], [10.216, 3.549, 18.246], [8.292, 3.886, 18.661], [4.912, 5.41, 19.203], [3.645, 5.685, 15.337], [7.538, 9.234, 19.038], [6.009, 7.395, 17.465], [4.735, 7.34, 19.028], [4.041, 3.597, 15.358], [8.82, 7.372, 20.886], [3.527, 9.126, 22.836], [8.821, 0.373, 20.887], [0.718, 2.129, 22.891], [1.328, 8.337, 17.471], [3.339, 7.453, 17.66], [4.58, 7.462, 15.938], [6.293, 0.38, 21.078], [3.567, 3.875, 20.88], [1.039, 3.878, 21.075], [4.82, 7.378, 22.465], [10.15, 7.671, 18.313], [7.409, 9.129, 21.371], [2.155, 2.129, 21.363], [2.423, 10.326, 17.078], [5.966, 2.128, 22.891], [2.262, 5.156, 19.066], [5.006, 3.868, 16.98], [2.277, 2.118, 19.235], [4.82, 0.377, 22.463], [10.073, 3.877, 22.469], [3.27, 0.336, 18.801], [2.404, 3.472, 16.731], [1.042, 7.377, 21.077], [6.294, 7.38, 21.08], [1.885, 6.367, 14.501], [4.82, 3.878, 22.464], [5.967, 5.628, 22.892], [0.213, 9.292, 16.098], [9.755, 8.914, 14.447], [4.912, 9.46, 15.386], [7.407, 2.129, 21.37], [3.525, 2.126, 22.833], [3.527, 5.629, 22.835], [0.72, 5.627, 22.89], [10.072, 7.377, 22.469], [2.704, 8.177, 15.169], [8.204, 7.529, 18.158], [3.569, 7.374, 20.878], [7.784, 5.774, 19.172], [4.829, 1.742, 18.651], [8.818, 3.876, 20.887], [7.408, 5.629, 21.372], [5.967, 9.13, 22.891], [6.442, 0.442, 18.409], [6.669, 0.604, 16.384], [0.945, 2.368, 15.608], [0.714, 2.357, 12.568], [7.502, 2.081, 19.154], [5.965, 6.938, 14.626], [6.638, 8.44, 12.185], [9.984, 4.492, 12.142], [2.935, 10.223, 15.257], [0.582, 7.046, 11.678], [4.127, 5.742, 11.772], [0.393, 1.973, 19.088], [1.74, 1.097, 14.513], [7.866, 3.913, 14.983], [3.934, 4.011, 13.244], [8.338, 7.574, 16.048], [7.915, 5.436, 12.166], [2.194, 0.301, 11.994]]}, "structure_after_r2SCAN": {"cell_angstrom": [10.5, 10.5, 28.0], "elements": "O O O Si O O Si O O Si Si Si O O Si Si O Si O Si O Si Si Si O O Si O Si O O O Si Si O O Si O O Si O O Si O O O O O O O O O O Si O Si Si O O Si O O O O O O O O Si O O O O Hf Hf O O O O O O O O Hf Hf O O Hf O O O Hf O O O O Hf Hf O O O O Hf O Hf O O O Hf O Hf Hf O O O O O Hf Hf Hf O O O Hf Hf O O Hf O Hf O O O Hf O Hf O O O O Hf O Hf O Li O O O Li O Sc Sc Sc Li O Sc O O Li O", "tags": "0110111100111100010000100000110111010111101111010000110011100111100010102121122122212112121111111122221112222122121112211221221112222211211222111111111111111111", "positions_angstrom": [[9.99, 1.163, 5.305], [7.348, 0.878, 11.084], [7.973, 5.548, 13.923], [6.334, 0.602, 7.095], [9.89, 7.915, 9.221], [1.149, 4.291, 14.215], [0.059, 3.51, 13.317], [1.016, 8.778, 10.909], [8.33, 4.993, 7.798], [7.31, 4.896, 9.062], [0.059, 1.535, 9.136], [4.62, 8.677, 9.931], [7.802, 8.94, 10.289], [0.05, 2.843, 10.056], [10.016, 8.405, 7.686], [2.273, 7.023, 6.915], [2.165, 5.665, 6.017], [8.469, 7.49, 9.988], [5.89, 4.426, 8.381], [10.462, 2.546, 6.094], [2.137, 4.033, 8.086], [7.879, 7.685, 5.872], [5.27, 3.385, 12.551], [8.198, 4.75, 6.181], [9.816, 9.944, 7.185], [5.176, 10.099, 6.543], [4.969, 8.501, 6.765], [7.59, 0.715, 6.076], [0.94, 0.816, 12.95], [9.024, 6.762, 11.288], [8.616, 7.689, 7.309], [5.922, 4.607, 11.722], [9.957, 4.238, 10.493], [7.379, 6.966, 14.433], [2.608, 6.528, 8.44], [7.26, 6.486, 9.489], [9.007, 10.452, 5.86], [3.193, 4.798, 10.327], [5.944, 3.123, 14.02], [7.863, 0.003, 9.827], [5.104, 1.985, 11.722], [3.49, 7.952, 6.32], [5.49, 0.292, 14.928], [0.114, 7.366, 13.524], [9.292, 0.614, 9.487], [7.762, 8.211, 13.43], [8.546, 9.016, 5.108], [8.33, 4.212, 10.16], [6.987, 0.029, 8.46], [0.841, 7.789, 6.964], [8.214, 6.169, 5.338], [1.482, 3.083, 5.734], [4.799, 7.436, 10.932], [5.922, 0.611, 11.816], [6.249, 7.796, 6.027], [5.566, 3.624, 6.982], [2.147, 5.161, 9.226], [6.133, 0.228, 13.397], [1.332, 0.612, 9.476], [2.477, 4.132, 6.502], [10.492, 2.224, 7.677], [9.48, 2.932, 14.364], [5.366, 9.842, 10.947], [3.216, 9.446, 9.759], [4.185, 1.291, 14.962], [5.664, 2.043, 7.295], [4.088, 3.887, 6.354], [4.992, 8.235, 8.354], [1.925, 10.016, 10.542], [6.736, 4.058, 5.934], [0.583, 5.348, 9.897], [9.41, 3.754, 5.751], [3.341, 0.204, 20.596], [0.945, 4.644, 17.31], [1.928, 5.461, 21.081], [10.17, 10.311, 13.024], [1.83, 9.058, 18.997], [8.549, 1.962, 22.561], [8.551, 8.958, 22.562], [4.694, 9.457, 18.52], [0.813, 0.211, 20.796], [6.064, 3.712, 20.796], [0.491, 8.962, 22.608], [3.709, 3.558, 18.41], [9.845, 0.21, 22.188], [0.836, 6.295, 16.241], [2.262, 6.401, 12.396], [1.929, 8.961, 21.082], [7.654, 4.108, 16.575], [8.55, 5.462, 22.563], [9.989, 3.415, 17.915], [8.065, 3.726, 18.384], [4.665, 5.244, 18.912], [3.494, 5.589, 15.095], [7.307, 9.067, 18.798], [5.808, 7.241, 17.211], [4.518, 7.169, 18.772], [3.807, 3.472, 15.129], [8.592, 7.205, 20.604], [3.299, 8.959, 22.554], [8.593, 0.206, 20.605], [0.49, 1.962, 22.609], [1.136, 8.232, 17.203], [3.14, 7.314, 17.402], [4.42, 7.352, 15.702], [6.065, 0.213, 20.796], [3.339, 3.708, 20.598], [0.811, 3.711, 20.793], [4.592, 7.211, 22.183], [9.938, 7.574, 18.038], [7.181, 8.962, 21.089], [1.927, 1.962, 21.081], [2.24, 10.175, 16.796], [5.738, 1.961, 22.609], [1.998, 5.03, 18.83], [4.82, 3.687, 16.709], [2.03, 1.957, 18.954], [4.592, 0.21, 22.182], [9.845, 3.71, 22.187], [3.045, 0.187, 18.531], [2.259, 3.349, 16.579], [0.814, 7.21, 20.795], [6.066, 7.212, 20.798], [1.708, 6.289, 14.331], [4.592, 3.711, 22.182], [5.739, 5.46, 22.61], [-0.012, 9.213, 15.852], [9.554, 8.843, 14.206], [4.738, 9.345, 15.106], [7.179, 1.962, 21.088], [3.297, 1.959, 22.552], [3.299, 5.462, 22.553], [0.492, 5.46, 22.608], [9.844, 7.21, 22.187], [2.52, 8.074, 14.968], [8.006, 7.385, 17.924], [3.341, 7.207, 20.596], [7.588, 5.61, 18.895], [4.598, 1.595, 18.408], [8.59, 3.709, 20.605], [7.18, 5.462, 21.09], [5.739, 8.963, 22.609], [6.218, 0.282, 18.216], [6.48, 0.462, 16.205], [0.632, 2.118, 15.637], [0.616, 2.289, 12.426], [7.29, 1.927, 18.888], [5.772, 6.84, 14.318], [6.295, 8.317, 12.115], [9.985, 4.483, 12.107], [2.767, 10.116, 14.98], [0.535, 7.051, 11.512], [4.068, 5.716, 11.753], [0.142, 1.902, 18.861], [1.502, 1.04, 14.439], [7.703, 3.775, 14.739], [3.809, 3.92, 13.02], [8.127, 7.472, 15.811], [7.825, 5.368, 12.015], [2.168, 0.244, 12.003]]}, "run_times": ["melt and quench of 2 cells with the learned potential PET-MAD, 64 runs (160 atoms): 2,253 to 5,041 s each on 4 vCPUs (AMD EPYC, Intel Xeon).", "r²SCAN relaxation, 128 runs (160 atoms): 98 to 742 s each on 16 vCPUs (AMD EPYC, Intel Xeon).", "HSE06 single point, 4 runs (160 atoms): 437 to 565 s each on 16 vCPUs (AMD EPYC)."]}